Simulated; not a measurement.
{"formula": "Ba5Cu", "space_group": "Cm", "property": "orbital make-up of the electronic states", "method": {"name": "r²SCAN, with Löwdin's projections of the states", "program": "our DFT code", "known_error": "In our tests on 61 crystals, our DFT code and VASP agreed within 0.05 eV on a centre and 1 point on a share nine times in ten, but another choice of orbitals often changes a share by 10 to 60% of itself, and typically moves a centre by 0.1 eV, or by 0.3 for an early metal's d and 0.7 for a metal's p."}, "notes": ["Our DFT code projects the states on free atoms' orbitals, made orthogonal by Löwdin's method, and our own script averages over energy, so counts and shares are approximate.", "A shell's centre is the mean energy of the middle 80% of its filled states, over all its element's atoms, and its marks are the means around their 10% and 90% points. Its count includes its share of the bonds, so a formally empty shell has one too.", "Energies are from the Fermi level, and states are counted down to −12 eV, or −17 for Ba 5p. A shell may have gaps between its marks, so its centre is a mean and needn't be a level. Weight in a distant band can pull a mark far out, and the centre too.", "Densities of states are of both spins, and are converged to about 5%, except beside narrow peaks and in dips. Those at the Fermi level are averaged over about 0.1 eV, so beside a steep edge they take in its tail.", "The rest of the states lies in shells that aren't named, such as most elements' outer s, or in no orbital, as between the atoms. Most metals' empty p shells aren't projected on, so their neighbours' counts and shares take in part of that weight.", "The empty d shell of Ba is projected on for the shares, and not for the counts.", "The d shell of Ba is wide enough to take in part of the neighbours' states, so its weight at the Fermi level can be too high.", "These states are calculated without spin–orbit coupling, which would split Ba 5p.", "The remaining notes are on the crystal's structure and ground state.", "r²SCAN can give a metal moments that are too large, or that the real one lacks, and can choose the wrong order."], "caution": "The crystal's structure or ground state is in some doubt; see the notes after the results.", "structure": {"cell": {"a": 14.946, "b": 4.235, "c": 11.196, "beta": 107.16}, "sites": [["Ba", "2a", 0, 0, 0], ["Ba", "2a", 0.0947, 0, 0.4099], ["Ba", "2a", 0.3, 0, 0.2067], ["Ba", "2a", 0.3924, 0, 0.6054], ["Ba", "2a", 0.6994, 0, 0.798], ["Cu", "2a", 0.7612, 0, 0.4105]], "relaxed_in": "r²SCAN", "starting_structure": "a calculated one from the Alexandria database"}, "values": {"filled_shells": {"Ba 5p": {"electrons_per_atom": 6.0, "centre_eV": -14.64, "lower_mark_eV": -14.9, "upper_mark_eV": -14.4}, "Cu 3d": {"electrons_per_atom": 9.9, "centre_eV": -2.8, "lower_mark_eV": -2.9, "upper_mark_eV": -2.7}}, "states_at_the_fermi_level_per_eV_per_atom": 0.57, "mean_states_per_eV_per_atom_in_ranges_from_the_fermi_level": {"−1.5 to 0 eV": 0.9, "−0.3 to 0 eV": 0.9, "0 to 0.3 eV": 0.74, "0 to 1.5 eV": 1.6}, "shares_at_the_fermi_level_percent": {"Ba 5d": 78, "Cu 3d": 1, "the rest": 21}, "states_at_the_fermi_level_per_eV_per_atom_of_its_element": {"Ba 5d": 0.53, "Cu 3d": 0.017}}, "ground_state": {"method": "r²SCAN", "program": "our DFT code", "energy_above_hull_meV_per_atom": 53, "magnetic_order": "ferromagnetic", "kind_of_order_is_decided_in_this_method": false}, "notes_on_the_results": {"notes": ["Within 1.5 eV of the Fermi level the density of states, per eV and atom and averaged over about 0.1 eV, is highest (2.06) at +0.90 eV. Within 1.5 eV of the Fermi level it is lowest (0.29) at the lower end of that range.", "The remaining notes are on the crystal's structure and ground state.", "The crystal's relaxation moved far from the starting structure.", "The magnetic order is undecided, since no order with opposed spins was tried."]}, "run_times": {"this_property": ["Our DFT code, r²SCAN single point with density of states, 2 runs (6 atoms, 324 k-points, 1,536-point k-mesh for the density of states, spin-polarised): 10 to 12 min each on 16 vCPUs (AMD EPYC).", "Of these, the runs added for the analysis of the shells (methods run: r²SCAN) used 2.7 vCPU-hours.", "Of these, the runs added for the analysis of the Fermi level (methods run: r²SCAN) used 3.1 vCPU-hours.", "A calculation may also rest on runs that weren't added for it."]}}